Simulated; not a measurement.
{"formula": "YNb2O5N", "space_group": "P1", "property": "band gap", "method": {"name": "HSE06, without phonons or spin–orbit coupling, but for the values that name the coupling", "program": "dft", "known_error": "In our tests on 25 oxides of early transition metals to which it gave 2 to 4 eV, HSE06 missed the measured gap, mostly an edge of absorption, by 0.4 eV on average, and was usually too wide."}, "notes": ["Coordinates of k are in the reciprocal axes of the conventional cell."], "caution": "The crystal's structure or ground state is in some doubt; see the notes after the results.", "values": {"band_gap_eV": 3.89, "gap_type": "direct", "valence_top_at": "zone-boundary point k = (0, 0, 0.5)", "conduction_bottom_at": "zone-boundary point k = (0, 0, 0.5)", "least_direct_gap_eV": 3.89, "band_gap_with_spin_orbit_eV": 3.88}, "structure": {"cell": {"a": 5.251, "b": 5.645, "c": 14.878, "alpha": 89.76, "beta": 89.96, "gamma": 89.88}, "sites": [["Y", "1a", 0, 0, 0], ["Y", "1a", 0.0018, 0.4835, 0.4996], ["Y", "1a", 0.5002, 0.4682, 0.0007], ["Y", "1a", 0.5061, 0.9551, 0.5001], ["Nb", "1a", 0.0686, 0.0326, 0.6647], ["Nb", "1a", 0.069, 0.5407, 0.831], ["Nb", "1a", 0.4384, 0.4165, 0.3318], ["Nb", "1a", 0.4388, 0.9157, 0.168], ["Nb", "1a", 0.5548, 0.4183, 0.6723], ["Nb", "1a", 0.5683, 0.9252, 0.8393], ["Nb", "1a", 0.9235, 0.5463, 0.1698], ["Nb", "1a", 0.9545, 0.0407, 0.3404], ["O", "1a", 0.1089, 0.8654, 0.24], ["O", "1a", 0.1121, 0.3664, 0.2574], ["O", "1a", 0.1695, 0.3224, 0.9149], ["O", "1a", 0.1711, 0.8091, 0.5842], ["O", "1a", 0.2099, 0.6765, 0.092], ["O", "1a", 0.2777, 0.7935, 0.9097], ["O", "1a", 0.2825, 0.2855, 0.5924], ["O", "1a", 0.3323, 0.6362, 0.4154], ["O", "1a", 0.3327, 0.1445, 0.0861], ["O", "1a", 0.3907, 0.0947, 0.7372], ["O", "1a", 0.6041, 0.1006, 0.2565], ["O", "1a", 0.6695, 0.6303, 0.5847], ["O", "1a", 0.7146, 0.8006, 0.0892], ["O", "1a", 0.7229, 0.2871, 0.4062], ["O", "1a", 0.7857, 0.6752, 0.9081], ["O", "1a", 0.793, 0.1547, 0.591], ["O", "1a", 0.8309, 0.8077, 0.4169], ["O", "1a", 0.8319, 0.3232, 0.0864], ["O", "1a", 0.8858, 0.359, 0.7403], ["O", "1a", 0.8959, 0.8645, 0.758], ["N", "1a", 0.2223, 0.1576, 0.4071], ["N", "1a", 0.3734, 0.5933, 0.7561], ["N", "1a", 0.607, 0.6007, 0.2386], ["N", "1a", 0.6656, 0.153, 0.9131]], "relaxed_in": "r²SCAN", "starting_structure": "a calculated one from the Materials Project"}, "ground_state": {"method": "r²SCAN", "program": "dft", "energy_above_hull_meV_per_atom": 65, "band_gap_eV": 3.0, "magnetic_order": "none"}, "notes_on_the_results": {"notes": ["The gap with spin–orbit coupling is HSE06's, less the 0.01 eV that the coupling takes from the gap in r²SCAN on this structure.", "The remaining notes are on the crystal's structure and ground state.", "Another structure of this formula, one from the Materials Project in space group P1 too but with its atoms arranged differently, lies 7 meV per atom below the crystal."]}, "run_times": {"this_property": ["HSE06 single point with band energies (36 atoms, 24 k-points, bands at 5 k-points): 2.6 min on 32 vCPUs (Intel Xeon).", "r²SCAN+SOC single point with band energies (36 atoms, 24 k-points, with a search for the band edges over many further k-points): 4.2 min on 16 vCPUs (Intel Xeon).", "Together these used 2.5 vCPU-hours.", "Of these, the runs added for a study of the band edges with spin–orbit coupling (methods run: r²SCAN+SOC) used 66 vCPU-minutes.", "A calculation may also rest on runs that weren't added for it."]}}